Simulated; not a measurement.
{"formula": "RbCoAlCl6", "space_group": "C2", "property": "relaxed structure and formation energy", "method": {"name": "r²SCAN+U+rVV10 (U = 2.3 eV on Co)", "program": "dft", "known_error": "On oxides and halides with a U in our tests, it missed measured formation enthalpies by 0.03 eV per atom and volumes by 2% on average. Its competing phases and elements may have used any of our builds. Put on one zero, their energies agreed within 0.13 meV per atom in nine of ten, but about one magnetic run in fifty ended in another state."}, "notes": ["A learned potential took the relaxation's first steps, and DFT finished it. No distortion of lower symmetry was looked for, except any that an order of spins or orbitals brings, so the crystal may be unstable against one.", "The hull is built from a list of measured and predicted phases of these elements, in the same method. Most of those were relaxed by a learned potential and then loosely by DFT, which in a few left the potential's cell as it was.", "The energies of the metals with a U, and of O₂, F₂ and Cl₂, each have a shift that is fitted to measured formation enthalpies.", "A label such as Cl1 counts that element's sites, in the structure's order.", "The crystal's structure is within 0.1 Å of space group P312.", "The formation energy is relative to bcc Rb, Co's fitted energy, fcc Al and Cl₂'s fitted energy.", "Our list of phases has no other structure of this formula, so none was compared.", "Its gap is called direct or indirect in the zone of the magnetic cell, which is twice as large as the crystal's primitive cell and folds its bands.", "In our tests on five chlorides and bromides, the gap in r²SCAN with a U was up to 1.5 eV too narrow.", "r²SCAN+U+rVV10 can choose the wrong magnetic order, or give one to a crystal that really has none.", "With a U, an order of the d orbitals can distort a crystal far more than it really does."], "caution": "Some of these results are doubtful; see the notes after them.", "values": {"formation_energy_eV_per_atom": -1.646, "energy_above_hull_meV_per_atom": 60, "band_gap_eV": 3.3, "gap_is_direct": false, "least_direct_gap_eV": 3.35, "density_g_per_cm3": 2.64, "volume_Å3_per_atom": 26.84, "magnetic_order": "antiferromagnetic", "kind_of_order_is_decided_in_this_method": false, "net_moment_μB_per_formula_unit": 0.0, "dimensions_of_bonding": 3, "is_polar": false, "nearest_neighbours_Å": {"Al–Cl": 2.33, "Co–Cl": 2.43, "Rb–Cl": 3.23}, "neighbours": {"Rb": "6 Cl at 3.23 Å", "Co": "6 Cl (2 at 2.43 and 4 at 2.44 Å) [CoCl₆ octahedron, angles 81 to 96°]", "Al": "6 Cl at 2.33 Å [AlCl₆ octahedron, angles 85 to 96°]", "Cl1": "1 Al at 2.33 Å, 1 Co at 2.44 Å (Al–Cl–Co 97°) and 1 Rb at 3.23 Å", "Cl2": "1 Al at 2.33 Å, 1 Co at 2.44 Å (Al–Cl–Co 97°) and 1 Rb at 3.23 Å", "Cl3": "1 Al at 2.33 Å, 1 Co at 2.43 Å (Al–Cl–Co 97°) and 1 Rb at 3.23 Å"}, "shortest_distances_of_other_pairs_Å": {"Co–Al": 3.57}, "lowest_mixture_of_other_formulas": [{"formula": "RbAlCl4", "space_group": "Pnma", "share_of_atoms": 0.667, "formation_energy_eV_per_atom": -2.03, "structure_is_from": "the Materials Project"}, {"formula": "CoCl2", "space_group": "R-3m", "share_of_atoms": 0.333, "formation_energy_eV_per_atom": -1.06, "structure_is_from": "the Materials Project"}], "energy_above_that_mixture_meV_per_atom": 60}, "structure": {"cell": {"a": 6.174, "b": 10.731, "c": 7.292, "beta": 90.06}, "sites": [["Rb", "2a", 0, 0, 0], ["Co", "2b", 0, 0.667, 0.5], ["Al", "2b", 0, 0.334, 0.5], ["Cl", "4c", 0.1292, 0.4937, 0.6869], ["Cl", "4c", 0.172, 0.187, 0.6852], ["Cl", "4c", 0.1919, 0.8211, 0.6836]], "relaxed_in": "r²SCAN+U+rVV10 (U = 2.3 eV on Co)", "before_relaxation": {"source": "a calculated one from the Alexandria database", "space_group": "P312", "cell": {"a": 6.275, "c": 7.433}, "sites": [["Rb", "1a", 0, 0, 0], ["Co", "1d", "1/3", "2/3", 0.5], ["Al", "1f", "2/3", "1/3", 0.5], ["Cl", "6l", 0.38, 0.0116, 0.6826]]}}, "notes_on_the_results": {"notes": ["The lowest orders that were compared lie within 1 meV per magnetic atom of each other, so in this method the crystal would order only below about 10 K, if at all, unless other pairs of spins couple more strongly.", "The crystal's relaxation began in space group P312 with 9 atoms in the primitive cell, and didn't keep that symmetry.", "Through its 6 Cl, Co shares edges with 3 Al. Through its 6 Cl, Al shares edges with 3 Co. That count leaves out Rb.", "The magnetic order is undecided, since the lowest states are too close to rank with confidence.", "Occupations of the d shells' natural orbitals, out of 1 for each spin, with U = 2.3 eV on Co: Co, majority 1.00 × 5 and minority 0.99 × 2, 0.14, 0.13, 0.04.", "The electrons with a U may settle in several states, and this is the lowest that a search found in this cell. The orbitals with a U have less symmetry than the starting structure, and the atoms were free to follow."]}, "run_times": {"relaxation_and_ground_state": ["The learned potential PET-OMat, first guess at the structure, which DFT may not use (9 atoms): 6 s on 4 vCPUs (AMD EPYC).", "r²SCAN+U+rVV10 single point (9 atoms, 48 k-points, spin-polarised): 55 s on 4 vCPUs (Intel Xeon).", "r²SCAN+U+rVV10 search for the lowest filling of the orbitals, 4 runs (spin-polarised, light settings): from 70 s (18 atoms, 8 k-points) to 6.0 min (9 atoms, 12 k-points) on 4 vCPUs (Intel Xeon), summing to 12 min.", "r²SCAN+U+rVV10 single point, 14 runs: from 14 s (9 atoms, 24 k-points, light settings) to 37 s (18 atoms, 12 k-points, spin-polarised, light settings) on 4 vCPUs (Intel Xeon), summing to 6.5 min.", "r²SCAN+U+rVV10 single point, 4 runs (18 atoms, 12 k-points, spin-polarised, light settings): 9 to 40 s each on 16 vCPUs (Intel Xeon), summing to 72 s.", "r²SCAN+U+rVV10 relaxation, 7 runs (spin-polarised): from 18 s (9 atoms, 180 k-points, 2 steps) to 2.8 min (18 atoms, 90 k-points, 2 steps) on 16 vCPUs, summing to 5.2 min.", "r²SCAN+U+rVV10 single point with band energies, 2 runs (18 atoms, 90 k-points, spin-polarised): 38 s (bands at 22 k-points) and 66 s (bands at 90 k-points) on 16 vCPUs (Intel Xeon).", "Together these used 3.5 vCPU-hours."]}}